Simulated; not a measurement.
{"conductor": "Ti (hcp)", "space_group": "P6_3/mmc (194)", "shape": "a free-standing (10-11) film with both faces ending in Ti that, as cut, lies 0.37 Å above the next layer", "atoms_in_the_bare_cut's_repeat": "Ti6", "nominal_thickness_nm_at_r²SCAN's_lattice": 0.67, "series": ["The (10-11) films of Ti (hcp) with both faces ending in Ti that, as cut, lies 0.37 Å above the next layer", "Conductors' bare films of about 0.7 nm in thickness"], "about": "The ballistic conductance counts the channels that are open along the current, with the atoms at rest. It's the most that this perfect periodic structure could pass, with ideal contacts, and isn't a resistivity: a real line conducts far less once it's longer than a mean free path, and roughness can scatter its surface's states most.", "method": "Plane-wave PAW DFT in VASP, in r²SCAN, PBEsol and RPBE, at 450 eV, with the datasets Ti_pv, about 15 Å of vacuum and no dipole correction. The structure is r²SCAN's, and in PBEsol and RPBE it's scaled evenly to that method's own bulk volume, without being relaxed again. The self-consistent run, which gives the work function, has a Gaussian smearing of 0.06 eV, and k-points that span 60 Å or more. In its fixed potential we took the bands and their slopes at 2664 k-points in r²SCAN, on a mesh that is 3 times as fine near the Fermi level. Our own script then continued each level linearly across its cell of that mesh, found the chemical potential at 300 K, and averaged the number of open channels over the electrons' energies. The bulk's values are calculated likewise, along the same direction. The nominal thickness is that of a layer that holds the conductor's atoms at the bulk's mean volume for an atom. The excess energy is at 0 K, over as much of the bulk crystal as its atoms make. 1 fΩ m² is 10⁻¹⁵ Ω m², and one quantum is 77.5 µS.", "structure_found_by": "It's a flat cut through the crystal. It keeps r²SCAN's bulk lattice along its plane, in the shortest repeat. PBEsol relaxed all its atoms, both as cut and from a shaken start with no symmetry. The shaken one ended 0.014 eV lower, and r²SCAN then relaxed that. Longer repeats and other packings weren't searched, so it needn't be the lowest form, and a real film might reconstruct or break up. r²SCAN's relaxation has 0.1 eV of smearing, and k-points that span 40 Å or more. With those it also tried a start with parallel moments and one with mixed signs. The cell is 0.117 eV lower with moments, so it was relaxed again with them, and the other methods start from those. Each method's final run also started from larger moments, whose state is taken, with no further relaxation, if it's over 3 meV lower. Another magnetic order may be lower still.", "tests": "Our sums gave free electrons' exact conductance within 1% in one, two and three dimensions, but they can miscount at a node or a small gap, usually upwards, unless the mesh there is very fine. Several metals' bulk conductances are within about 1% of those that a second code, our DFT code, gave by another method, and CoSi's and CuAl2's within 3%. A finer mesh moved most tested bulks' by at most about 1%. In seven films, of Cu, Ru, Mo, NiAl, MoP, CoSi and NbAs, a cutoff of 600 eV, 5 Å more vacuum, denser k-points or a finer mesh for the bands moved r²SCAN's conductance by at most 1.1%, its excess energy by 0.4% and its work function by 0.03 eV (0.7%). ", "lab_check": "The conductance hasn't been checked against measurements. The work functions missed our check, on 24 clean faces of ten elements, in films of 1.5 nm or more, against Derry, Kern and Worth's recommended values (as arXiv:1902.07811 quotes them). On average r²SCAN's were 0.28 eV (5.9%) off, PBEsol's 0.20 eV (4.2%) and RPBE's 0.41 eV (8.7%), mostly too low, where our mark was 5%. Their changes between faces were 38 to 43% off, against a mark of 35%, though about 89% had the right sign.", "doubts": ["Some of these results are doubtful; see the notes after them."], "results": {"r²SCAN": {"ballistic_conductance_along": {"[1-210]": {"in_quanta_of_2e2_over_h_per_nm_of_width": 4.87, "per_area_of_the_cross_section_per_fOhm_m2": 0.564, "the_bulk's_per_fOhm_m2": 0.612, "over_the_bulk's": 0.922, "quanta_with_the_chemical_potential_shifted_by_eV": {"-0.2": 4.77, "-0.1": 5.64, "+0.1": 4.18, "+0.2": 3.77}, "percent_in_the_up_spin": 50, "conductivity_over_the_bulk's_if_all_states_had_one_lifetime": 0.745}, "[11-2-3]": {"in_quanta_of_2e2_over_h_per_nm_of_width": 2.05, "per_area_of_the_cross_section_per_fOhm_m2": 0.238, "the_bulk's_per_fOhm_m2": 0.668, "over_the_bulk's": 0.356, "quanta_with_the_chemical_potential_shifted_by_eV": {"-0.2": 3.72, "-0.1": 3.34, "+0.1": 1.4, "+0.2": 1.1}, "percent_in_the_up_spin": 50, "conductivity_over_the_bulk's_if_all_states_had_one_lifetime": 0.163}}, "density_of_states_at_the_chemical_potential_per_eV_and_atom_of_the_conductor": 0.818, "the_bulk's_density_of_states": 0.801, "work_function_eV": 4.06, "excess_energy_eV_per_atom": 0.644, "excess_energy_per_nominal_surface_J_m2": 1.99, "moments_in_the_atoms'_spheres_muB": {"least": -1.08, "most": 1.08, "sum": 0.0}}, "PBEsol": {"lengths_scaled_by": 0.9885, "ballistic_conductance_along": {"[1-210]": {"in_quanta_of_2e2_over_h_per_nm_of_width": 4.69, "per_area_of_the_cross_section_per_fOhm_m2": 0.549, "the_bulk's_per_fOhm_m2": 0.653, "over_the_bulk's": 0.842, "quanta_with_the_chemical_potential_shifted_by_eV": {"-0.2": 4.75, "-0.1": 3.99, "+0.1": 5.03, "+0.2": 5.9}, "percent_in_the_up_spin": 50, "conductivity_over_the_bulk's_if_all_states_had_one_lifetime": 0.364}, "[11-2-3]": {"in_quanta_of_2e2_over_h_per_nm_of_width": 3.77, "per_area_of_the_cross_section_per_fOhm_m2": 0.441, "the_bulk's_per_fOhm_m2": 0.713, "over_the_bulk's": 0.619, "quanta_with_the_chemical_potential_shifted_by_eV": {"-0.2": 3.71, "-0.1": 2.88, "+0.1": 3.5, "+0.2": 3.52}, "percent_in_the_up_spin": 50, "conductivity_over_the_bulk's_if_all_states_had_one_lifetime": 0.23}}, "density_of_states_at_the_chemical_potential_per_eV_and_atom_of_the_conductor": 1.81, "the_bulk's_density_of_states": 0.924, "work_function_eV": 4.21, "excess_energy_eV_per_atom": 0.674, "excess_energy_per_nominal_surface_J_m2": 2.14, "moments_in_the_atoms'_spheres_muB": {"least": -0.38, "most": 0.39, "sum": 0.02}}, "RPBE": {"lengths_scaled_by": 1.0106, "ballistic_conductance_along": {"[1-210]": {"in_quanta_of_2e2_over_h_per_nm_of_width": 5.38, "per_area_of_the_cross_section_per_fOhm_m2": 0.616, "the_bulk's_per_fOhm_m2": 0.62, "over_the_bulk's": 0.994, "quanta_with_the_chemical_potential_shifted_by_eV": {"-0.2": 4.38, "-0.1": 4.67, "+0.1": 3.67, "+0.2": 3.68}, "percent_in_the_up_spin": 50, "conductivity_over_the_bulk's_if_all_states_had_one_lifetime": 0.55}, "[11-2-3]": {"in_quanta_of_2e2_over_h_per_nm_of_width": 2.78, "per_area_of_the_cross_section_per_fOhm_m2": 0.319, "the_bulk's_per_fOhm_m2": 0.67, "over_the_bulk's": 0.476, "quanta_with_the_chemical_potential_shifted_by_eV": {"-0.2": 2.47, "-0.1": 2.58, "+0.1": 2.16, "+0.2": 2.68}, "percent_in_the_up_spin": 50, "conductivity_over_the_bulk's_if_all_states_had_one_lifetime": 0.152}}, "density_of_states_at_the_chemical_potential_per_eV_and_atom_of_the_conductor": 1.7, "the_bulk's_density_of_states": 0.956, "work_function_eV": 3.95, "excess_energy_eV_per_atom": 0.59, "excess_energy_per_nominal_surface_J_m2": 1.79, "moments_in_the_atoms'_spheres_muB": {"least": -0.85, "most": 0.85, "sum": 0.0}}}, "agreement_on_the_conductance_per_area": {"[1-210]": {"range_across_methods_as_percent_of_their_mean": 12, "it_is": "within 3% of the bulk's in at least one method"}, "[11-2-3]": {"range_across_methods_as_percent_of_their_mean": 61, "it_is": "below the bulk's in every method"}}, "inside_the_film": {"about": "In r²SCAN. The shares of the conductance along [1-210] weigh each state by its projections on the atoms' spheres, which favour d orbitals.", "layers": 6, "spacings_of_the_top_layers_in_the_bulk_and_here_A": [[0.372, 0.372], [1.858, 1.772], [0.372, 0.311]], "percent_of_the_conductance_by_layer_from_the_top": [["Ti", 16.7], ["Ti", 19.4], ["Ti", 13.8], ["Ti", 13.8], ["Ti", 19.5], ["Ti", 16.8]]}, "structure_in_r²SCAN": {"repeat_A": [[2.9357, 0.0, 0.0], [1.4679, 5.2894, 0.0]], "currents'_directions": {"[1-210]": [1.0, 0.0, 0.0], "[11-2-3]": [0.267, -0.964, 0.0]}, "atoms_A": [["Ti", 3.095, 0.543, 7.564], ["Ti", 4.422, 3.061, 7.936], ["Ti", 3.027, 4.686, 9.709], ["Ti", 2.854, 1.83, 10.019], ["Ti", 4.394, 3.458, 11.791], ["Ti", 1.323, 0.686, 12.163]], "their_moments_muB": [1.08, 0.44, -0.19, 0.19, -0.44, -1.08]}, "notes_on_the_results": {"doubts": ["It has moments in r²SCAN, unlike the bulk in these runs. r²SCAN tends to overestimate a metal's moments, so they may be too large or spurious.", "The methods differ by over half on the largest moment, which is part of their spread.", "In r²SCAN the conductance changes by over half within 0.1 eV of the chemical potential, so a small error in the levels would move it much."]}, "run_times": ["r²SCAN relaxation of a bulk crystal, in VASP, 2 runs (2 atoms): 20 to 37 s each on 16 vCPUs (Intel Xeon).", "r²SCAN bands of a bulk crystal, in VASP (2 atoms): 178 s on 16 vCPUs (AMD EPYC).", "PBEsol relaxation of a bulk crystal, in VASP, 2 runs (2 atoms): 11 to 24 s each on 16 vCPUs (AMD EPYC, Intel Xeon).", "PBEsol bands of a bulk crystal, in VASP (2 atoms): 70 s on 16 vCPUs (AMD EPYC).", "RPBE relaxation of a bulk crystal, in VASP, 2 runs (2 atoms): 8 to 22 s each on 16 vCPUs (AMD EPYC, Intel Xeon).", "RPBE bands of a bulk crystal, in VASP (2 atoms): 111 s on 16 vCPUs (Intel Xeon).", "PBEsol relaxation of a film, in VASP, 2 runs (6 atoms): 150 to 517 s each on 16 vCPUs (AMD EPYC).", "r²SCAN relaxation of a film, in VASP, 2 runs (6 atoms): 517 to 819 s each on 16 vCPUs (AMD EPYC, Intel Xeon).", "r²SCAN single point of a film, in VASP, 3 runs (6 atoms): 602 to 1,456 s each on 16 vCPUs (AMD EPYC, Intel Xeon).", "r²SCAN relaxation of a film, in VASP, which ended unfinished (6 atoms): 4,775 s on 16 vCPUs (AMD EPYC).", "r²SCAN bands of a film, in VASP (6 atoms): 13,172 s on 16 vCPUs (Intel Xeon).", "r²SCAN single point of a bulk crystal, in VASP (2 atoms): 299 s on 16 vCPUs (Intel Xeon).", "PBEsol bands of a film, in VASP (6 atoms): 5,492 s on 16 vCPUs (AMD EPYC).", "PBEsol single point of a film, in VASP (6 atoms): 455 s on 16 vCPUs (Intel Xeon).", "PBEsol single point of a bulk crystal, in VASP (2 atoms): 304 s on 16 vCPUs (AMD EPYC).", "RPBE bands of a film, in VASP (6 atoms): 8,857 s on 16 vCPUs (Intel Xeon).", "RPBE single point of a film, in VASP (6 atoms): 542 s on 16 vCPUs (Intel Xeon).", "RPBE single point of a bulk crystal, in VASP (2 atoms): 224 s on 16 vCPUs (AMD EPYC)."]}